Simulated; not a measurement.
{"material": "amorphous As₂₁Te₆₄Se₁₅", "family": "selector and phase-change alloys", "design": {"base": "Te", "second": "Se", "second_percent": 15, "third": "As", "third_percent": 21, "fourth": null, "fourth_percent": 0}, "nominal_atomic_percent": {"As": 21.0, "Se": 15.0, "Te": 64.0}, "method": "One cell of this glass, which learned potentials quenched from the melt and DFT then relaxed. One cell's values scatter about the glass's. The melts were cooled under a load, which was chosen to bring six trial glasses near their measured densities. So fast a quench leaves more disorder than a real glass has, and the composition may really crystallise or unmix. VASP then calculated the cells in r²SCAN+rVV10 at one k-point, without spin. A cell counts as relaxed if no force is over 0.15 eV/Å. A learned potential proposes how the ions follow a strain or a field, and directions in which it slides are pinned. That can leave one cell's modulus a fifth too high. The moduli are Voigt's averages, an upper bound. Neighbours are counted within 0.4 Å of the sum of their covalent radii but not across four-membered rings, and their means are over the atoms. The mean bond length averages each kind of bond's median. The formation energy is from the elements' crystals and molecules, whose runs had their own cutoff and k-meshes, with no correction. The electrons' responses are plain r²SCAN's. The spectrum is of independent electrons on a finer mesh, with the empty bands raised by HSE06's shift. Tauc's line is fitted where α is 100,000 to 400,000 per cm. The index is at 1550 nm, from that spectrum alone. The index leaves out the defects' absorption, below the Tauc gap or under 0.25 eV in r²SCAN. A nearly gapless cell's index can be a fifth from the others'.", "check_against_measurements": {"summary": "Against measurements on chalcogenide films and glasses, this method's mean error, and its root-mean-square error in a change, were: density 3% low and 4% (32 cases, and 1 with no value); Young's modulus 14% low and 20% (32 cases); index 7% high and 11% (18 cases); dielectric constant κ 4% high and 24% (8 cases, and 2 with no value); Tauc gap 22% low and 29% (27 cases). Over amorphous materials of all sorts, they were 1% high and 2% for 50 bond lengths, and 1% high and 13% for 53 coordination numbers. Between like materials the Tauc gap did no better than predicting no change. There were too few cases to judge dielectric constant κ. No formation energy or thermal conductivity was compared.", "properties": {"density": {"bar": "met", "least_change_taken_as_resolved": "10%"}, "Young's modulus": {"bar": "missed, with an error in a change of 20%, against a bar of 13% and 44% for predicting no change", "least_change_taken_as_resolved": "22%"}, "refractive index": {"bar": "missed, with an error in a change of 11%, against a bar of 3.5% and 22% for predicting no change", "least_change_taken_as_resolved": "13%"}, "mean bond length": {"bar": "missed, with an error in a change of 2.7% among films, against a bar of 2% and 22% for predicting no change", "least_change_taken_as_resolved": "4%"}, "mean coordination number": {"bar": "missed, with an error in a change of 13% (15% among films), against a bar of 10% and 69% for predicting no change", "least_change_taken_as_resolved": "17%"}}, "failed": {"Tauc gap, between like materials": "an error in a change of 29%, against a bar of 9% and 24% for predicting no change"}}, "atoms_in_the_cell": {"As": 22, "Se": 15, "Te": 66}, "density_g_per_cm3": 5.376, "youngs_modulus_gpa": 17.282, "mean_coordination": 2.35, "mean_bond_length_angstrom": 2.69, "formation_energy_ev_per_atom": 0.094, "bulk_modulus_gpa": 15.892, "shear_modulus_gpa": 6.552, "failures": [], "structure_from_the_learned_potential": {"cubic_cell_side_angstrom": 14.978, "positions_angstrom": {"As": [[13.558, 11.855, 4.316], [5.166, 3.794, 0.089], [2.976, 4.289, 9.559], [6.949, 0.439, 7.645], [0.376, 14.697, 2.656], [9.928, 0.575, 9.587], [4.871, 2.053, 11.879], [1.401, 10.19, 1.004], [7.887, 3.852, 9.334], [8.9, 5.043, 4.706], [13.651, 3.768, 11.087], [6.31, 4.209, 7.325], [10.625, 0.996, 13.078], [1.33, 5.37, 0.496], [2.631, 1.352, 0.49], [10.57, 5.638, 6.491], [13.048, 1.584, 4.738], [13.565, 6.014, 13.574], [8.461, 13.474, 7.332], [14.044, 5.291, 1.494], [14.314, 9.114, 1.848], [13.309, 2.915, 1.19]], "Se": [[14.632, 2.735, 14.218], [7.002, 11.908, 8.459], [7.513, 0.381, 10.004], [0.294, 1.863, 3.926], [0.016, 5.66, 11.628], [8.871, 5.768, 10.295], [6.988, 6.01, 5.849], [5.033, 1.385, 0.221], [4.541, 2.489, 9.493], [14.42, 9.625, 4.211], [0.632, 13.183, 4.504], [9.777, 3.192, 8.007], [0.485, 12.361, 0.408], [2.759, 14.876, 2.431], [10.529, 2.395, 11.063]], "Te": [[4.817, 8.125, 4.596], [1.011, 8.827, 13.762], [10.739, 10.877, 9.59], [3.521, 6.379, 12.429], [4.59, 11.539, 0.406], [2.957, 3.554, 12.788], [6.184, 13.436, 1.632], [1.875, 13.632, 9.145], [13.275, 11.571, 6.94], [6.118, 7.67, 0.181], [8.989, 9.375, 5.804], [13.48, 1.026, 7.292], [11.474, 14.573, 2.312], [7.073, 3.341, 12.792], [8.446, 11.543, 1.155], [2.982, 13.223, 13.845], [12.799, 8.516, 13.357], [4.101, 9.404, 12.433], [0.01, 11.217, 12.132], [1.909, 9.211, 8.643], [8.316, 6.017, 0.318], [6.223, 1.534, 3.877], [10.158, 10.784, 12.4], [7.271, 12.127, 12.277], [2.997, 10.197, 4.172], [11.264, 5.066, 12.825], [10.026, 8.026, 12.848], [4.619, 6.225, 8.403], [12.751, 4.711, 8.766], [10.989, 7.294, 2.646], [11.775, 13.857, 7.025], [10.43, 13.445, 0.027], [4.146, 2.722, 5.179], [8.525, 13.038, 4.761], [14.555, 9.217, 10.29], [11.414, 8.292, 9.091], [14.295, 13.366, 10.267], [4.818, 13.882, 7.555], [7.12, 4.082, 1.973], [1.457, 3.569, 7.447], [14.79, 5.629, 4.012], [10.735, 3.45, 0.385], [11.634, 7.83, 5.312], [6.115, 6.103, 11.32], [8.923, 7.495, 7.98], [8.033, 0.746, 13.627], [12.933, 11.233, 1.02], [6.563, 9.457, 2.242], [9.697, 1.692, 2.477], [0.021, 5.997, 7.833], [8.318, 2.599, 5.734], [6.707, 9.489, 11.455], [3.1, 6.318, 5.938], [3.339, 11.321, 10.28], [4.836, 13.451, 11.654], [2.803, 3.679, 1.868], [10.905, 13.872, 11.402], [5.968, 12.0, 4.34], [10.671, 10.066, 2.445], [2.006, 7.085, 2.36], [2.825, 0.644, 6.476], [12.301, 4.148, 4.53], [14.565, 0.386, 12.474], [0.482, 1.96, 10.31], [6.269, 10.112, 6.693], [2.352, 11.24, 6.699]]}}, "structure_relaxed_by_dft": {"cubic_cell_side_angstrom": 15.149, "positions_angstrom": {"As": [[13.848, 12.095, 4.453], [5.281, 3.875, 0.05], [3.119, 4.378, 9.721], [7.13, 0.456, 7.64], [0.363, 14.837, 2.711], [10.113, 0.586, 9.695], [4.893, 2.114, 12.12], [1.194, 10.396, 0.916], [7.985, 3.802, 9.47], [9.11, 5.024, 4.727], [13.675, 3.873, 11.413], [6.5, 4.052, 7.288], [10.72, 0.912, 13.248], [1.22, 5.491, 0.538], [2.579, 1.628, 0.423], [10.944, 5.514, 6.389], [13.126, 1.449, 4.906], [13.489, 6.177, 13.833], [8.594, 13.608, 7.327], [14.153, 5.329, 1.71], [14.304, 9.322, 1.887], [13.45, 2.923, 1.311]], "Se": [[14.849, 2.874, 14.535], [7.14, 11.997, 8.395], [7.653, 0.367, 10.011], [0.218, 1.737, 4.089], [15.033, 5.762, 12.002], [8.819, 5.785, 10.36], [7.267, 5.965, 6.028], [5.036, 1.489, 0.299], [4.566, 2.469, 9.722], [14.511, 9.797, 4.271], [0.898, 13.14, 4.344], [9.895, 3.221, 8.126], [0.198, 12.456, 0.136], [2.697, 0.029, 2.338], [10.634, 2.398, 11.165]], "Te": [[4.955, 7.965, 4.656], [0.814, 8.84, 13.956], [11.031, 10.918, 9.903], [3.538, 6.7, 12.672], [4.593, 11.793, 0.285], [2.98, 3.596, 13.012], [6.18, 13.654, 1.74], [1.592, 13.986, 9.288], [13.695, 11.785, 7.074], [6.27, 7.826, 15.067], [9.161, 9.347, 5.821], [13.512, 1.102, 7.497], [11.454, 14.714, 2.339], [7.135, 3.395, 12.988], [8.501, 11.516, 1.043], [3.151, 13.654, 13.966], [12.822, 8.686, 13.513], [3.809, 9.577, 12.797], [15.149, 11.35, 12.307], [2.243, 9.121, 8.908], [8.405, 6.148, 0.353], [6.542, 1.267, 3.943], [9.955, 10.819, 12.548], [7.307, 12.11, 12.22], [3.063, 9.996, 4.429], [11.222, 5.221, 12.911], [10.073, 7.968, 13.006], [4.783, 6.112, 8.423], [12.918, 4.716, 8.991], [11.353, 7.32, 2.353], [12.014, 13.94, 7.312], [10.537, 13.659, 15.096], [4.483, 2.698, 5.014], [8.647, 13.12, 4.767], [14.929, 9.654, 10.056], [11.631, 8.325, 9.339], [14.303, 13.616, 10.713], [4.933, 14.18, 7.557], [7.202, 4.22, 1.972], [1.542, 3.72, 7.653], [0.019, 5.662, 4.12], [10.968, 3.394, 0.331], [11.947, 7.619, 5.005], [5.953, 6.181, 11.394], [9.261, 7.514, 8.015], [8.146, 0.841, 13.896], [12.892, 11.45, 1.111], [6.559, 9.589, 2.069], [9.736, 1.714, 2.385], [0.011, 6.028, 8.148], [8.597, 2.588, 5.769], [6.06, 9.925, 11.139], [3.26, 6.04, 5.871], [3.362, 12.087, 10.261], [4.845, 13.976, 11.756], [2.814, 3.857, 1.877], [10.892, 13.988, 11.55], [6.091, 12.138, 4.236], [10.576, 10.101, 2.423], [1.812, 7.282, 2.4], [3.065, 0.868, 6.546], [12.558, 4.009, 4.553], [14.587, 0.495, 12.909], [0.283, 2.011, 10.718], [6.548, 10.1, 6.664], [3.101, 11.021, 7.003]]}}, "run_times": ["melt and quench on a learned NEP in LAMMPS, and an anneal on PET-MAD-S 1.6, 6 runs (97 to 103 atoms): 651 to 1,236 s each on 4 vCPUs (AMD EPYC, Intel Xeon).", "r²SCAN+rVV10 relaxation in VASP, 6 runs (97 to 103 atoms): 767 to 2,989 s each on 16 vCPUs (AMD EPYC, Intel Xeon).", "r²SCAN response to a field in VASP, 3 runs (97 to 103 atoms): 3,100 to 8,845 s each on 16 vCPUs (AMD EPYC, Intel Xeon).", "r²SCAN+rVV10 force constants in VASP, 2 runs (97 atoms): 470 to 483 s each on 16 vCPUs (AMD EPYC).", "r²SCAN+rVV10 elastic constants in VASP, 6 runs (97 to 103 atoms): 787 to 1,689 s each on 16 vCPUs (AMD EPYC, Intel Xeon).", "HSE06 levels in VASP, 4 runs (97 to 103 atoms): 161 to 300 s each on 16 vCPUs (AMD EPYC, Intel Xeon).", "r²SCAN optical spectrum in VASP, 4 runs (97 to 103 atoms): 456 to 717 s each on 16 vCPUs (AMD EPYC, Intel Xeon).", "r²SCAN response to a field in VASP, with no result: 67 s on 16 vCPUs (Intel Xeon)."]}